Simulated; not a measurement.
{"formula": "Mg2CuAuAs2", "space_group": "Pm", "property": "electric field gradients and quadrupole couplings", "method": {"name": "r²SCAN", "program": "dft", "known_error": "These runs use's own PAW data, which differ from the ground state's."}, "notes": ["The gradients are for atoms at rest. Vzz is the tensor's principal value of largest size. A coupling is the size of eQVzz/h, for the isotope's tabulated quadrupole moment Q (Stone, IAEA, INDC(NDS)-0833, 2021). A site's number counts its element's sites in the structure's order.", "Spin–orbit coupling is left out, which can move the gradients at and beside Au. In our tests it moved some heavy elements' by next to nothing, and Bi's in Bi₂Se₃ by over half."], "caution": "Some of these results are doubtful; see the notes after them.", "values": {"sites": {"Mg1": {"Vzz_1e21_V_per_m2": 0.13, "asymmetry": 0.17, "isotope": "25Mg", "quadrupole_coupling_size_MHz": 0.646, "highest_NQR_line_MHz": 0.193}, "Mg2": {"Vzz_1e21_V_per_m2": 0.55, "asymmetry": 0.29, "isotope": "25Mg", "quadrupole_coupling_size_MHz": 2.67, "highest_NQR_line_MHz": 0.788}, "Mg3": {"Vzz_1e21_V_per_m2": 0.3, "asymmetry": 0.22, "isotope": "25Mg", "quadrupole_coupling_size_MHz": 1.43, "highest_NQR_line_MHz": 0.426}, "Mg4": {"Vzz_1e21_V_per_m2": 0.42, "asymmetry": 0.3, "isotope": "25Mg", "quadrupole_coupling_size_MHz": 2.02, "highest_NQR_line_MHz": 0.597}, "Mg5": {"Vzz_1e21_V_per_m2": 0.42, "asymmetry": 0.72, "isotope": "25Mg", "quadrupole_coupling_size_MHz": 2.03, "highest_NQR_line_MHz": 0.562}, "Mg6": {"Vzz_1e21_V_per_m2": 0.39, "asymmetry": 0.45, "isotope": "25Mg", "quadrupole_coupling_size_MHz": 1.88, "highest_NQR_line_MHz": 0.545}, "Mg7": {"Vzz_1e21_V_per_m2": -0.35, "asymmetry": 0.42, "isotope": "25Mg", "quadrupole_coupling_size_MHz": 1.71, "highest_NQR_line_MHz": 0.496}, "Mg8": {"Vzz_1e21_V_per_m2": -0.32, "asymmetry": 0.9, "isotope": "25Mg", "quadrupole_coupling_size_MHz": 1.55, "highest_NQR_line_MHz": 0.417}, "Cu1": {"Vzz_1e21_V_per_m2": 0.62, "asymmetry": 0.97, "isotope": "63Cu", "quadrupole_coupling_size_MHz": 3.28, "highest_NQR_line_MHz": 1.88}, "Cu2": {"Vzz_1e21_V_per_m2": -1.45, "asymmetry": 0.46, "isotope": "63Cu", "quadrupole_coupling_size_MHz": 7.72, "highest_NQR_line_MHz": 4.0}, "Cu3": {"Vzz_1e21_V_per_m2": -0.74, "asymmetry": 0.38, "isotope": "63Cu", "quadrupole_coupling_size_MHz": 3.92, "highest_NQR_line_MHz": 2.01}, "Cu4": {"Vzz_1e21_V_per_m2": -1.76, "asymmetry": 0.0, "isotope": "63Cu", "quadrupole_coupling_size_MHz": 9.38, "highest_NQR_line_MHz": 4.69}, "Au1": {"Vzz_1e21_V_per_m2": 5.59, "asymmetry": 0.73, "Vzz_axis": "along its bonds to As and Mg", "isotope": "197Au", "quadrupole_coupling_size_MHz": 73.9, "highest_NQR_line_MHz": 40.1}, "Au2": {"Vzz_1e21_V_per_m2": -3.11, "asymmetry": 0.21, "Vzz_axis": "at 39° to its shortest bond (to Mg)", "isotope": "197Au", "quadrupole_coupling_size_MHz": 41.1, "highest_NQR_line_MHz": 20.7}, "Au3": {"Vzz_1e21_V_per_m2": 3.16, "asymmetry": 0.84, "Vzz_axis": "along b", "isotope": "197Au", "quadrupole_coupling_size_MHz": 41.9, "highest_NQR_line_MHz": 23.3}, "Au4": {"Vzz_1e21_V_per_m2": 4.36, "asymmetry": 0.95, "Vzz_axis": "along its bonds to As and Mg", "isotope": "197Au", "quadrupole_coupling_size_MHz": 57.6, "highest_NQR_line_MHz": 32.9}, "As1": {"Vzz_1e21_V_per_m2": -2.25, "asymmetry": 0.16, "isotope": "75As", "quadrupole_coupling_size_MHz": 16.9, "highest_NQR_line_MHz": 8.48}, "As2": {"Vzz_1e21_V_per_m2": 4.06, "asymmetry": 0.08, "isotope": "75As", "quadrupole_coupling_size_MHz": 30.5, "highest_NQR_line_MHz": 15.3}, "As3": {"Vzz_1e21_V_per_m2": -5.2, "asymmetry": 0.53, "isotope": "75As", "quadrupole_coupling_size_MHz": 39.1, "highest_NQR_line_MHz": 20.4}, "As4": {"Vzz_1e21_V_per_m2": -4.55, "asymmetry": 0.6, "isotope": "75As", "quadrupole_coupling_size_MHz": 34.2, "highest_NQR_line_MHz": 18.1}, "As5": {"Vzz_1e21_V_per_m2": 5.31, "asymmetry": 0.61, "isotope": "75As", "quadrupole_coupling_size_MHz": 39.9, "highest_NQR_line_MHz": 21.2}, "As6": {"Vzz_1e21_V_per_m2": -4.36, "asymmetry": 0.65, "isotope": "75As", "quadrupole_coupling_size_MHz": 32.8, "highest_NQR_line_MHz": 17.5}, "As7": {"Vzz_1e21_V_per_m2": 2.41, "asymmetry": 0.06, "isotope": "75As", "quadrupole_coupling_size_MHz": 18.2, "highest_NQR_line_MHz": 9.08}, "As8": {"Vzz_1e21_V_per_m2": 4.18, "asymmetry": 0.04, "isotope": "75As", "quadrupole_coupling_size_MHz": 31.4, "highest_NQR_line_MHz": 15.7}}}, "structure": {"cell": {"a": 7.443, "b": 4.268, "c": 14.188, "beta": 99.59}, "sites": [["Mg", "1a", 0, 0, 0], ["Mg", "1a", 0.241, 0, 0.7511], ["Mg", "1a", 0.4848, 0, 0.5008], ["Mg", "1a", 0.7431, 0, 0.2444], ["Mg", "1b", -0.0039, 0.5, 0.5029], ["Mg", "1b", 0.2399, 0.5, 0.242], ["Mg", "1b", 0.5007, 0.5, 0.0021], ["Mg", "1b", 0.757, 0.5, 0.7561], ["Cu", "1a", 0.1776, 0, 0.5656], ["Cu", "1a", 0.6882, 0, 0.0588], ["Cu", "1a", 0.9371, 0, 0.8163], ["Cu", "1b", 0.1832, 0.5, 0.0563], ["Au", "1a", 0.4281, 0, 0.309], ["Au", "1b", 0.4343, 0.5, 0.8134], ["Au", "1b", 0.6806, 0.5, 0.5667], ["Au", "1b", 0.9329, 0.5, 0.3117], ["As", "1a", 0.1218, 0, 0.3861], ["As", "1a", 0.3683, 0, 0.113], ["As", "1a", 0.6413, 0, 0.8805], ["As", "1a", 0.8877, 0, 0.6359], ["As", "1b", 0.1089, 0.5, 0.8782], ["As", "1b", 0.3501, 0.5, 0.6211], ["As", "1b", 0.6188, 0.5, 0.3754], ["As", "1b", 0.8705, 0.5, 0.1164]], "relaxed_in": "r²SCAN", "starting_structure": "a calculated one from the Open Quantum Materials Database"}, "ground_state": {"method": "r²SCAN", "program": "dft", "energy_above_hull_meV_per_atom": 61, "magnetic_order": "none"}, "notes_on_the_results": {"notes": ["By Löwdin's projections in the DFT code, Au1's d orbitals hold 9.73 electrons, and dxy + dx²−y² − (dxz + dyz)/2 − dz² is 0.00, with z along the axis of Vzz; Au3's d orbitals hold 9.73 electrons, and dxy + dx²−y² − (dxz + dyz)/2 − dz² is −0.01, with z along the axis of Vzz; Au4's d orbitals hold 9.72 electrons, and dxy + dx²−y² − (dxz + dyz)/2 − dz² is 0.00, with z along the axis of Vzz. These counts move charge from anions to cations, so they compare only between sites with like neighbours, and to about 0.03 electron. A positive imbalance makes Vzz more positive, but uneven p orbitals, which aren't counted, often outweigh it.", "The gradient at Au1, Au2, Au3 and Au4 is less sure than the known error says. Those of linear gold(I) were 11 to 38% too small, and those of square-planar gold(III) up to 1.9 mm/s off, most of all where the measured one is near zero.", "At Mg1, Mg2, Mg3, Mg4, Mg5, Mg6, Mg7, Mg8, Cu1, Cu2, Cu3, Cu4, As1, As2, As3, As4, As5, As6, As7 and As8, a coarser mesh of k-points may change the gradient by up to a quarter, or by 0.04 × 10²¹ V/m² where it is small.", "Where the asymmetry is near 1, Vzz's sign and axis say little.", "The remaining notes are on the crystal's structure and ground state.", "The ground state's bands, in r²SCAN, touch or overlap only slightly, and that functional can close a real gap."]}, "run_times": {"this_property": ["r²SCAN single point with electric field gradients (24 atoms, 448 k-points): 2.1 min on 16 vCPUs (Intel Xeon).", "r²SCAN single point with electric field gradients on a coarser k-mesh as a check (24 atoms, 216 k-points): 2.0 min on 16 vCPUs (Intel Xeon).", "r²SCAN single point (24 atoms, 216 k-points): 1.8 min on 16 vCPUs (AMD EPYC).", "Together these used 95 vCPU-minutes."]}}